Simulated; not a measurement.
{"formula": "BaGeSi3O9", "space_group": "P-6c2", "property": "point defect", "of": {"defect": "Ba vacancy"}, "method": {"name": "DD-RSH-CAM supercell at one k-point, with the atoms held where r²SCAN left them after a search in PBEsol, and corrected for its size", "program": "VASP 6.6.1, with our DFT code for the band gap and the permittivities, and pydefect 0.10.1 for the correction", "known_error": "This sort of defect wasn't checked systematically, but donors' levels deeper than 0.1 eV were 0.4 eV from measured ones on average, and anion vacancies' 0.2 eV."}, "notes": ["Charges from +2 to −2 were calculated, in a supercell of 84 atoms whose images lie 9.6 Å apart. There, at one mean-value k-point, away from Γ, VASP relaxed eight defect structures with PBEsol, and then, with r²SCAN, the best at each charge that the defect held. A relaxation stops, often at its first step in the second functional, once it is predicted to gain under 4 meV more in the first or 8 meV in the second, and that gain is counted. One that runs out of steps may have up to 50 meV left. The size correction (after Kumagai and Oba) uses a static permittivity of 7.6 to 8.5 by axis.", "At a charge of 0 or above, the vacancy's holes can bond the anions around it in many ways. So further starting structures brought those anions together, or moved one towards the empty site. The most promising new structures, if any, were also relaxed in r²SCAN, and count where it finds them clearly lower. A still lower one isn't ruled out.", "In our tests on nine oxides of Zn, Cd or main-group metals, DD-RSH-CAM's gap was always wider than the measured one, by 0.7 eV on average. So this gap may be too wide, and levels may lie nearer one edge or both than is given.", "The remaining notes are on the crystal's structure and ground state.", "The gap in r²SCAN is typically 20 to 30% too narrow, by our tests."], "caution": "Some of these results are doubtful; see the notes after them.", "structure": {"cell": {"a": 6.599, "c": 9.572}, "sites": [["Ba", "2a", 0, 0, 0], ["Ge", "2c", "1/3", "2/3", 0], ["Si", "6k", 0.4529, 0.039, 0.25], ["O", "6k", 0.4075, 0.2635, 0.25], ["O", "12l", 0.1013, 0.4281, 0.1097]], "relaxed_in": "r²SCAN", "starting_structure": "a calculated one from the Materials Cloud three-dimensional crystals database, as copied in the data set Massive Atomic Diversity"}, "values": {"host_band_gap_eV": 8.44, "stable_charges": [0, -1, -2], "further_charges_may_be_stable": true, "transition_levels": [{"charges": "0/-1", "above_valence_band_eV": null, "below_conduction_band_eV": null}, {"charges": "-1/-2", "above_valence_band_eV": 2.88, "below_conduction_band_eV": 5.56}]}, "ground_state": {"method": "r²SCAN", "program": "our DFT code", "energy_above_hull_meV_per_atom": 0, "magnetic_order": "none"}, "notes_on_the_results": {"notes": ["VASP then ran DD-RSH-CAM on three of the defect's structures and on the perfect cell, with the atoms held. Those are the states that were stable in r²SCAN or might become so, and the hybrid hasn't tested any other charge. The valence-band top is the perfect cell's highest level, moved by r²SCAN's step from its k-point to the true top, and the gap of 8.4 eV is DD-RSH-CAM's by our DFT code. DD-RSH-CAM's share of exact exchange falls from 100% at short range to 36% at long range, which is the inverse of the crystal's electronic permittivity, and is half way between at 0.3 Å.", "As the Fermi level rises through the gap, the defect's charge goes from 0 to −1, then −2. (0/−1) isn't settled: at a charge of 0, a further hole may well be held like the one before it, but this method can't show by how much. (−1/−2) lies 2.88 eV above the valence-band top and 5.56 eV below the conduction-band bottom. It isn't known whether the defect can turn positive.", "Counting from the valence-band top, the study from r²SCAN's energies, in HSE06's gap of 6.0 eV, has (0/−1) not settled; (−1/−2) at 1.90 eV. That puts (−1/−2) 4.09 eV below HSE06's conduction-band bottom. That study's energy at a charge of −1 isn't plain r²SCAN's, whose self-interaction tends to spread a carrier. The trapped hole's energy is taken from its orbital, as calculated in the same structure without that carrier.", "At a charge of −2, its 12 nearest O (at first 2.76 to 3.36 Å away) move about 0.05 Å outwards. At a charge of −1, with one unpaired electron and 82% of the atoms' spin on one O, its 12 nearest O (at first 2.76 to 3.36 Å away) move about 0.05 Å outwards.", "At a charge of −1, DD-RSH-CAM leaves a force of 1.4 eV/Å, net of any in the perfect cell, on an atom, so that state might gain up to some tenths of an eV by relaxing. With self-interaction taken out, the study in r²SCAN traps a hole 1.90 eV from the valence-band top, at a charge of −1. Methods can differ by half an eV or more on such a carrier, even on one structure."]}, "run_times": {"this_property": ["Our DFT code, r²SCAN DFPT permittivity and Born charges with their ground state (28 atoms, 48 k-points, further k-points of its own for the field's response): 97 s on 4 vCPUs (Intel Xeon Platinum 8488C).", "Our DFT code, RPA@r²SCAN dielectric matrix at one q-point with its ground state (28 atoms, 4 k-points, 1,506 empty bands, 150 eV screening cutoff): 44 s on 16 vCPUs (AMD EPYC).", "Our DFT code, DD-RSH-CAM single point (28 atoms, 18 k-points): 53 s on 16 vCPUs (AMD EPYC).", "Our DFT code, DD-RSH-CAM's screened stand-in single point with band energies (28 atoms, 18 k-points, bands at 1 k-point): 70 s on 16 vCPUs (AMD EPYC).", "Our DFT code, r²SCAN single point (28 atoms, 48 k-points): 13 s on 4 vCPUs (AMD EPYC).", "Our DFT code, HSE06 single point with band energies (28 atoms, 18 k-points, bands at 1 k-point): 77 s on 16 vCPUs (AMD EPYC).", "Our DFT code, r²SCAN single point with band energies (28 atoms, 75 k-points, bands at 4 k-points): 19 s on 4 vCPUs (AMD EPYC).", "Our DFT code, r²SCAN DFPT Γ-point phonons, permittivity and Born charges with their ground state (28 atoms, 48 k-points, further k-points of its own for the field's response): 85 s on 16 vCPUs (AMD EPYC).", "pydefect, finite-size charge corrections, 14 runs: 2 to 3 s each on 4 vCPUs, summing to 31 s.", "Its runs, timed or not, include those on the perfect crystal, and the semilocal search for the defect's structures."]}}